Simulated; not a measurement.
{"formula": "Zr4FeGa", "space_group": "P4/mcc", "property": "plasma frequency and Fermi velocity", "method": {"name": "r²SCAN", "program": "The DFT code and BoltzTraP2 26.3.1", "known_error": "In our tests on 28 metals, its plasma frequencies missed the measured ones by 13% in the median and were mostly too high, most of all in the magnets Fe and FeSn, at 1.7 and 2.6 times the measured."}, "notes": ["BoltzTraP2 interpolated the bands from 231 irreducible k-points. The sums over the Fermi surface are at 300 K, without spin–orbit coupling. The plasma frequency is Drude's, unscreened. All electrons are taken to have one mean free path λ, which isn't calculated. Correlations that make electrons heavier are left out.", "These are the figures of the magnetic order that is given, and can change much with that order.", "The remaining notes are on the crystal's structure and ground state.", "r²SCAN puts the magnetic metals Cr, Fe and Co too low in energy beside many of their compounds, so one that has been made can seem unstable, most of all where that element is among its competing phases.", "r²SCAN can give a metal moments that are too large, or that the real one lacks, and can choose the wrong order."], "values": {"plasma_frequency_eV": 2.71, "rms_fermi_velocity_1e5_m_per_s": 2.66, "resistivity_times_mean_free_path_1e-16_ohm_m2": 19.6, "lowest_plasma_frequency_eV": 2.29, "highest_plasma_frequency_eV": 3.4, "resistivity_times_mean_free_path_along_best_axis_1e-16_ohm_m2": 13.7, "resistivity_times_mean_free_path_along_worst_axis_1e-16_ohm_m2": 24.9, "spin_polarisation_of_current_percent": 3}, "structure": {"cell": {"a": 6.668, "c": 5.336}, "sites": [["Zr", "8m", 0.1532, 0.3335, 0], ["Fe", "2a", 0, 0, 0.25], ["Ga", "2c", 0.5, 0.5, 0.25]], "relaxed_in": "r²SCAN", "starting_structure": "a calculated one from the Alexandria database"}, "ground_state": {"method": "r²SCAN", "program": "dft", "energy_above_hull_meV_per_atom": 58, "magnetic_order": "ferromagnetic"}, "notes_on_the_results": {"notes": ["The plasma frequency is 2.29 eV in the ab plane and 3.40 along c, with a root mean square of 2.71.", "The resistivity times λ is 24.9 × 10⁻¹⁶ Ω m² in the ab plane and 13.7 along c, with a harmonic mean of 19.6.", "The mean plasma frequency is 1.95 eV for the majority spin and 1.88 eV for the minority spin, which add in squares. In these sums the two spins have 0.34 and 0.44 states per eV and atom, with root-mean-square velocities of 2.89 and 2.47 × 10⁵ m/s. With one relaxation time, the current's spin polarisation is 3%, in favour of the majority spin."]}, "run_times": {"this_property": ["r²SCAN single point with band energies, 5 runs (12 atoms, 384 k-points, spin-polarised): from 19 s (bands at 42 k-points) to 46 s (bands at 320 k-points) on 16 vCPUs (AMD EPYC), summing to 2.7 min.", "BoltzTraP2, band interpolation and Boltzmann transport, 3 runs (12 atoms): from 4 s (20 bands, 42 irreducible k-points) to 6 s (20 bands, 231 irreducible k-points) on 4 vCPUs (AMD EPYC), summing to 14 s.", "Together these used 45 vCPU-minutes."]}}